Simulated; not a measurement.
{"formula": "Rb2TlNpF8", "space_group": "I-4m2", "property": "relaxed structure and formation energy", "method": {"name": "r²SCAN+U (U = 1 eV on Np)", "program": "dft", "known_error": "On 18 oxides and halides of Np and Pu in our tests, each left out of the fit of its elements' energies, it missed measured formation enthalpies by 0.04 eV per atom on average, but, partly against estimated enthalpies, it put some halides 0.05 to 0.27 too low."}, "notes": ["A learned potential took the relaxation's first steps, and DFT finished it. No distortion of lower symmetry was looked for, except any that an order of spins or orbitals brings, so the crystal may be unstable against one.", "The values with spin–orbit coupling rest on a further run, with no atom moved and the spins started along c. All the others leave it out.", "The hull is built from a list of measured and predicted phases of these elements, in the same method. Most of those were relaxed by a learned potential and then loosely by DFT, which in a few left the potential's cell as it was.", "The energies of the metals with a U, and of O₂, F₂ and Cl₂, each have a shift that is fitted to measured formation enthalpies.", "In our tests on halides, partly against estimated enthalpies, the method favoured trivalent Np too much, by up to 0.25 eV per atom, which bears on the energy above the hull.", "A label such as Rb1 counts that element's sites, in the structure's order.", "The formation energy is relative to bcc Rb, hcp Tl, Np's fitted energy and F₂'s fitted energy.", "Our list of phases has no other structure of this formula, so none was compared.", "The moments on neptunium are the spins alone, without the orbital moment, which opposes the spin and is usually as large or larger. The real moments on neptunium, and their order, may be quite different, or they may vanish.", "Neptunium has no stable isotope, so this crystal is radioactive.", "The formation energy isn't corrected for spin–orbit coupling.", "In our tests on NpO₂ and PuO₂, the gap in r²SCAN+U was 0.9 to 1.4 eV too narrow (against the measured gaps in McCleskey et al., J. Appl. Phys. 113, 013515, 2013).", "r²SCAN+U can choose the wrong magnetic order, or give one to a crystal that really has none."], "caution": "Some of these results are doubtful; see the notes after them.", "structure": {"cell": {"a": 6.163, "c": 12.03}, "sites": [["Rb", "2a", 0, 0, 0], ["Rb", "2c", 0, 0.5, 0.25], ["Tl", "2b", 0, 0, 0.5], ["Np", "2d", 0, 0.5, 0.75], ["F", "16j", 0.2056, 0.2936, 0.6452]], "relaxed_in": "r²SCAN+U (U = 1 eV on Np)", "before_relaxation": {"source": "a calculated one from the Alexandria database", "space_group": "I-4m2", "cell": {"a": 6.239, "c": 12.224}, "sites": [["Rb", "2a", 0, 0, 0], ["Rb", "2c", 0, 0.5, 0.25], ["Tl", "2b", 0, 0, 0.5], ["Np", "2d", 0, 0.5, 0.75], ["F", "16j", 0.2043, 0.295, 0.6455]]}}, "values": {"formation_energy_eV_per_atom": -3.156, "energy_above_hull_meV_per_atom": 61, "band_gap_eV": 1.25, "gap_is_direct": false, "least_direct_gap_eV": 1.28, "density_g_per_cm3": 5.55, "volume_Å3_per_atom": 19.04, "magnetic_order": "ferromagnetic", "kind_of_order_is_decided_in_this_method": false, "net_moment_μB_per_formula_unit": 2.0, "band_gap_with_spin_orbit_eV": 1.26, "dimensions_of_bonding": 3, "is_polar": false, "nearest_neighbours_Å": {"Np–F": 2.19, "Rb–F": 2.82, "Tl–F": 2.82}, "neighbours": {"Rb1": "8 F at 2.82 Å [distorted RbF₈ cube]", "Rb2": "8 F at 2.86 Å [distorted RbF₈ cube]", "Tl": "8 F at 2.82 Å [distorted TlF₈ cube]", "Np": "8 F at 2.19 Å [NpF₈ cube]", "F": "1 Np at 2.19 Å, 1 Tl at 2.82 Å and 2 Rb at 2.82 and 2.86 Å"}, "lowest_mixture_of_other_formulas": [{"formula": "Rb2NpF6", "space_group": "Cmcm", "share_of_atoms": 0.375, "formation_energy_eV_per_atom": -3.613, "structure_is_by_analogy": true}, {"formula": "Rb2TlF5", "space_group": "Pnma", "share_of_atoms": 0.333, "formation_energy_eV_per_atom": -2.585, "structure_is_from": "Alexandria"}, {"formula": "TlNpF5", "space_group": "P2_1/c", "share_of_atoms": 0.292, "formation_energy_eV_per_atom": -3.431, "structure_is_by_analogy": true}], "energy_above_that_mixture_meV_per_atom": 61}, "notes_on_the_results": {"notes": ["The lowest orders that were compared lie within 1 meV per magnetic atom of each other, so in this method the crystal would order only below about 10 K, if at all, unless other pairs of spins couple more strongly.", "Through its 8 F, Tl shares edges with 4 Np. Through its 8 F, Np shares edges with 4 Tl. That count leaves out Rb.", "The magnetic order is undecided, since the lowest states are too close to rank with confidence.", "The gap depends on the order: in r²SCAN+U and on the same k-points, another state, with opposed spins and no net moment, has a gap that is 0.10 eV wider.", "Occupations of the f shells' natural orbitals, out of 1 for each spin, with U = 1 eV on Np: Np, majority 0.99 × 2, 0.18, 0.16 × 2, 0.12, 0.11 and minority 0.18, 0.12 × 2, 0.10, 0.07, 0.05 × 2. These 5f orbitals are found without spin–orbit coupling, which would mix them, so the real states are combinations of them.", "The electrons with a U may settle in several states, and this is the lowest that a search found in this cell.", "The band gap is indirect, from the zone-boundary point k = (0.5, 0.5, 0) to the zone-boundary point k = (0, 0, 1). Both edges of the gap belong to the majority spin. The least direct gap within one spin lies at the zone-boundary point k = (0.5, 0.5, 0). Here k is in the reciprocal axes of the conventional cell."]}, "run_times": {"relaxation_and_ground_state": ["The learned potential PET-OMat, first guess at the structure, which DFT may not use (12 atoms): 8 s on 4 vCPUs (Intel Xeon).", "r²SCAN+U single point, 9 runs: from 12 s (12 atoms, 32 k-points, light settings) to 61 s (24 atoms, 16 k-points, spin-polarised, light settings) on 4 vCPUs (Intel Xeon), summing to 4.6 min.", "r²SCAN+U single point, 2 runs (spin-polarised): 23 s (12 atoms, 36 k-points) and 39 s (24 atoms, 32 k-points, light settings) on 16 vCPUs (Intel Xeon).", "r²SCAN+U search for the lowest filling of the orbitals, 2 runs (12 atoms, 16 k-points, spin-polarised, light settings): 19 to 41 s each on 4 vCPUs (Intel Xeon).", "r²SCAN+U relaxation (12 atoms, 36 k-points, spin-polarised, 8 steps): 3.5 min on 4 vCPUs (Intel Xeon).", "r²SCAN+U relaxation, 2 runs (spin-polarised, 2 steps): 45 s (12 atoms, 200 k-points) and 1.7 min (24 atoms, 100 k-points) on 16 vCPUs (Intel Xeon).", "r²SCAN+U single point with band energies, 3 runs (12 atoms, 200 k-points, spin-polarised): from 17 s (bands at 51 k-points) to 27 s (bands at 20 k-points) on 16 vCPUs, summing to 68 s.", "r²SCAN+U single point with band energies (12 atoms, 32 k-points, bands at 17 k-points, spin-polarised): 50 s on 4 vCPUs (Intel Xeon).", "r²SCAN+U+SOC single point with band energies (12 atoms, 32 k-points, bands at 17 k-points): 52 s on 16 vCPUs (Intel Xeon).", "Together these used 2.1 vCPU-hours."]}}